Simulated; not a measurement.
{"formula": "Mn2P2S7", "space_group": "C2", "property": "band gap", "method": {"name": "HSE06, without phonons or spin–orbit coupling", "program": "dft", "known_error": "In our tests on eight chalcogenides of divalent manganese, HSE06 missed the measured gap by 0.3 eV on average, and was about 1 eV too narrow in the one oxide."}, "notes": ["Whether the gap is direct is judged in the zone of the magnetic cell, which is twice as large as the crystal's primitive cell and folds its bands.", "Excitations within a partly filled d shell can absorb light far below this gap.", "The remaining notes are on the crystal's structure and ground state.", "r²SCAN can choose the wrong magnetic order, or give one to a crystal that really has none."], "values": {"band_gap_eV": 2.95, "gap_type": "indirect", "least_direct_gap_eV": 3.23}, "structure": {"cell": {"a": 10.71, "b": 5.809, "c": 8.414, "beta": 106.9}, "sites": [["Mn", "4c", 0.1974, 0, 0.6495], ["P", "4c", 0.0842, 0.97, 0.2063], ["S", "2a", 0, 0.1929, 0], ["S", "4c", 0.0414, 0.7604, 0.7294], ["S", "4c", 0.1407, 0.2232, 0.3898], ["S", "4c", 0.2306, 0.8027, 0.1524]], "relaxed_in": "r²SCAN", "starting_structure": "a calculated one from the Open Quantum Materials Database"}, "ground_state": {"method": "r²SCAN", "program": "dft", "energy_above_hull_meV_per_atom": 54, "band_gap_eV": 1.92, "magnetic_order": "antiferromagnetic"}, "run_times": {"this_property": ["HSE06 single point with band energies (22 atoms, 16 k-points, bands at 3 k-points, spin-polarised): 48 s on 16 vCPUs (AMD EPYC)."]}}